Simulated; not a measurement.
{"formula": "Na3LiNp2S6", "space_group": "C2/m", "property": "Mössbauer parameters", "of": {"nucleus": "237Np"}, "method": {"name": "r²SCAN", "program": "dft", "known_error": "In our tests its isomer shifts missed 6 measured ones by 6 mm/s on average, of a range of 92."}, "notes": ["The parameters are for atoms at rest. They are calculated with harder PAW data than usual. Velocities are for the γ ray of 59.54 keV. The coupling is eQVzz, for the ground level's tabulated quadrupole moment Q of +3886 mb (Stone, IAEA, INDC(NDS)-0833, 2021).", "The isomer shift is against NpAl₂, from the density at the nucleus by a straight line that is fitted to the measured shifts of 6 sites. So few sites, of which only one is in a metal, make the known error itself unsure. The one of Np(VI) was missed by 16 mm/s when it was left out of the fit. We haven't compared this nucleus's calculated couplings with measured ones.", "Spin–orbit coupling is left out, which can move the gradients at and beside Np. In our tests it moved some heavy elements' by next to nothing, and Bi's in Bi₂Se₃ by over half.", "The gradients are those of the magnetic state, whose order, uneven filling of the orbitals or slight distortion can give a site a gradient or an asymmetry that the structure's symmetry forbids.", "The remaining notes are on the crystal's structure and ground state.", "A partly filled 5f shell has several states in r²SCAN, and a calculation can end in one that is up to 0.1 eV per atom above the lowest, with another gap and another ranking of the magnetic orders.", "The ground state's moments on neptunium are the spins alone, without the orbital moments that spin–orbit coupling brings. The real moments on neptunium, and their order, may be quite different, or they may vanish.", "r²SCAN puts the filled 5f levels of neptunium too high and the empty ones too low, so the real gap may be much wider than r²SCAN's.", "With spin–orbit coupling a gap in r²SCAN is usually too narrow, so it needn't be nearer the real one than the gap without.", "r²SCAN can choose the wrong magnetic order, or give one to a crystal that really has none."], "values": {"sites": {"Np": {"isomer_shift_mm_per_s": -4, "quadrupole_coupling_mm_per_s": null}}}, "structure": {"cell": {"a": 6.886, "b": 11.918, "c": 6.956, "beta": 109.24}, "sites": [["Na", "2a", 0, 0, 0], ["Na", "4g", 0, 0.3386, 0], ["Li", "2d", 0, 0.5, 0.5], ["Np", "4h", 0, 0.167, 0.5], ["S", "4i", 0.2311, 0, 0.7272], ["S", "8j", 0.2482, 0.3276, 0.7267]], "relaxed_in": "r²SCAN", "starting_structure": "a calculated one from the Alexandria database"}, "ground_state": {"method": "r²SCAN", "program": "dft", "energy_above_hull_meV_per_atom": 0, "magnetic_order": "antiferromagnetic"}, "notes_on_the_results": {"notes": ["At Np the calculation gives a quadrupole coupling eQVzz of +17.47 mm/s, from Vzz = +8.93 at 56° to its shortest bond (to S) and η = 0.11, with Vzz in 10²¹ V/m².", "No quadrupole coupling is given as a value, since the f shell may be partly filled, and this calculation can't be relied on for which of its orbitals are filled.", "No hyperfine field is given, since at Np it usually comes mostly from the 5f electrons' orbital moment, which needs spin–orbit coupling."]}, "run_times": {"this_property": ["r²SCAN single point with electric field gradients (24 atoms, 80 k-points, spin-polarised, 800 eV cutoff): 13 min on 32 vCPUs (Intel Xeon)."]}}